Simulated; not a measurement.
{"formula": "Ca3PtZn2", "space_group": "Pnma", "property": "orbital make-up of the electronic states", "method": {"name": "r²SCAN, with Löwdin's projections of the states", "program": "our DFT code", "known_error": "In our tests on 61 crystals, our DFT code and VASP agreed within 0.05 eV on a centre and 1 point on a share nine times in ten, but another choice of orbitals often changes a share by 10 to 60% of itself, and typically moves a centre by 0.1 eV, or by 0.3 for an early metal's d and 0.7 for a metal's p."}, "notes": ["Our DFT code projects the states on free atoms' orbitals, made orthogonal by Löwdin's method, and our own script averages over energy, so counts and shares are approximate.", "A shell's centre is the mean energy of the middle 80% of its filled states, over all its element's atoms, and its marks are the means around their 10% and 90% points. Its count includes its share of the bonds, so a formally empty shell has one too.", "In our tests against measurement (in arXiv:1505.05245 and arXiv:2007.11150), r²SCAN put the d states of Zn and Cd 1.6 to 3.2 eV too high.", "Energies are from the Fermi level, and states are counted down to −12 eV, or −17 for Zn 3d. A shell may have gaps between its marks, so its centre is a mean and needn't be a level. Weight in a distant band can pull a mark far out, and the centre too.", "Densities of states are of both spins, and are converged to about 5%, except beside narrow peaks and in dips. Those at the Fermi level are averaged over about 0.1 eV, so beside a steep edge they take in its tail.", "The empty d shell of Ca is projected on for the shares, and not for the counts.", "The d shell of Ca is wide enough to take in part of the neighbours' states, so its weight at the Fermi level can be too high.", "These states are calculated without spin–orbit coupling, which would split Pt 5d."], "caution": "Some of these results are doubtful; see the notes after them.", "structure": {"cell": {"a": 12.025, "b": 4.287, "c": 12.039}, "sites": [["Ca", "4c", 0.0535, 0.25, 0.1255], ["Ca", "4c", 0.2215, 0.25, 0.7945], ["Ca", "4c", 0.3856, 0.25, 0.0515], ["Pt", "4c", 0.1237, 0.25, 0.3695], ["Zn", "4c", 0.2988, 0.25, 0.4923], ["Zn", "4c", 0.4785, 0.25, 0.8107]], "relaxed_in": "r²SCAN", "starting_structure": "a calculated one from the Alexandria database"}, "values": {"filled_shells": {"Pt 5d": {"electrons_per_atom": 9.5, "centre_eV": -3.33, "lower_mark_eV": -4.3, "upper_mark_eV": -2.6}, "Zn 3d": {"electrons_per_atom": 10.0, "centre_eV": -7.4, "lower_mark_eV": -7.6, "upper_mark_eV": -7.3}}, "states_at_the_fermi_level_per_eV_per_atom": 0.63, "mean_states_per_eV_per_atom_in_ranges_from_the_fermi_level": {"−1.5 to 0 eV": 0.43, "−0.3 to 0 eV": 0.58, "0 to 0.3 eV": 0.66, "0 to 1.5 eV": 0.77}, "shares_at_the_fermi_level_percent": {"Ca 3d": 42, "Pt 5d": 4, "the rest": 53}, "states_at_the_fermi_level_per_eV_per_atom_of_its_element": {"Ca 3d": 0.53, "Pt 5d": 0.17, "Zn 3d": 0.007}}, "ground_state": {"method": "r²SCAN", "program": "our DFT code", "energy_above_hull_meV_per_atom": 30, "magnetic_order": "none"}, "notes_on_the_results": {"notes": ["Within 1.5 eV of the Fermi level the density of states, per eV and atom and averaged over about 0.1 eV, is highest (0.94) at +1.20 eV. Within 1.5 eV of the Fermi level it is lowest (0.17) at the lower end of that range.", "The rest of the states lies in shells that aren't named, such as most elements' outer s, or in no orbital, as between the atoms. At the Fermi level it is so large that the named shells are a poor description. Most metals' empty p shells aren't projected on, so their neighbours' counts and shares take in part of that weight."]}, "run_times": {"this_property": ["Our DFT code, r²SCAN single point with density of states, 2 runs (24 atoms, 72 k-points, 540-point k-mesh for the density of states): 78 s to 1.9 min each on 16 vCPUs.", "Of these, the runs added for the analysis of the shells (methods run: r²SCAN) used 30 vCPU-minutes.", "Of these, the runs added for the analysis of the Fermi level (methods run: r²SCAN) used 21 vCPU-minutes.", "A calculation may also rest on runs that weren't added for it."]}}